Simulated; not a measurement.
{"formula": "Ti4AuZnN2", "space_group": "P-6m2", "property": "Bader charges", "method": {"name": "r²SCAN, with Bader's analysis of the density", "program": "our DFT code", "known_error": "In our tests on over 100 crystals, our DFT code's and VASP's mean charges of an element differed by 0.01 e in the median, and by about 0.3 e at most, in perchlorates, where our DFT code's match a calculation with all the electrons."}, "notes": ["Sites are numbered by element in the order of the structure's list, and are given only where an element's atoms differ by 0.05 e or more.", "A Bader charge is not an oxidation state: in a salt it's usually smaller, and in an alloy it also counts how the atoms share the space.", "Our own script averages the atoms' charges, and gives any maximum of the density on a bond between two like atoms of a non-metal or metalloid to those atoms.", "Electrons between the atoms, as in an electride, count as an atom's unless the density has a maximum there.", "The values leave out spin–orbit coupling."], "structure": {"cell": {"a": 3.013, "c": 13.409}, "sites": [["Ti", "2g", 0, 0, 0.336], ["Ti", "2h", "1/3", "2/3", 0.168], ["Au", "1a", 0, 0, 0], ["Zn", "1d", "1/3", "2/3", 0.5], ["N", "2i", "2/3", "1/3", 0.2522]], "relaxed_in": "r²SCAN", "starting_structure": "a calculated one from the Open Quantum Materials Database"}, "values": {"mean_charges_e": {"Ti": 1.5, "Au": -1.19, "Zn": -0.95, "N": -1.92}, "charges_of_unlike_sites_e": {"Ti1": 1.43, "Ti2": 1.56}, "mean_basin_volumes_Å3": {"Ti": 9.8, "Au": 23.1, "Zn": 20.6, "N": 11.3}}, "ground_state": {"method": "r²SCAN", "program": "our DFT code", "energy_above_hull_meV_per_atom": 42, "magnetic_order": "none"}, "run_times": {"this_property": ["Our DFT code, r²SCAN single point with Bader charges (8 atoms, 1,024 k-points): 32 s on 4 vCPUs (AMD EPYC)."]}}